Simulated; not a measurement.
{"property": "XPS core-level shifts at a defect", "host": "bulk 2H-WSe₂", "formula": "WSe2", "space_group": "P6_3/mmc", "defect": "Re on a site of W next to an interstitial H", "symbol": "Re_W–H_i(0)", "charge": 0, "series": ["Core-level shifts of Re in bulk 2H-WSe₂", "Core-level shifts of the host's atoms around a guest on a site of W next to an interstitial H in bulk 2H-WSe₂"], "method": "Every value is calculated by DFT, and not measured, in the plane-wave PAW program VASP 6.6.1. The cell has 120 sites, on the measured lattice (Schutte et al., Journal of Solid State Chemistry, 1987, doi:10.1016/0022-4596(87)90057-0), with one mean-value k-point, a cutoff of 320 eV and the PAW files H, Re_pv, Se_GW and W_sv. The start is the lowest state of this charge in an earlier search of many sites, shapes and spins, in r²SCAN and HSE06. Its relaxation is in the meta-GGA r²SCAN, as a closed shell. That state's bonds, charges and core levels are used to choose at most three atoms, within 5.5 Å of the defect. On that structure, r²SCAN, the screened hybrid HSE06 and the GGA PBEsol give each one's binding energy as the difference of two total energies (ΔSCF), without and with a whole core hole. Its electron leaves the cell, the valence electrons relax, and the atoms and the other core electrons are held. The hole has no spin, and there is no spin–orbit coupling. Such an energy holds a constant of the PAW file, so only its shift is given, from a reference in the same supercell. Our own code aligns each cell with the perfect one by its far atoms' core levels, and takes out the potential of a charged defect's images, as Kumagai and Oba's point charges (Phys. Rev. B 89, 195205) in the crystal's calculated static permittivity. Bader charges are from critic2, with the smooth valence density summed in the whole density's basins, so they can differ from all-electron ones. The warm-ups start from neutral atoms' density, which in a charged cell draws a harmless warning from VASP's mixer (BRMIX).", "definitions": "A positive shift is to a higher binding energy. It's that between two peaks of one sample, with one Fermi level, in the limit of few defects. A defect that moves the Fermi level also moves all the peaks together, which isn't counted. A charged defect's own potential is counted, with no screening by free carriers or by a nearby defect of the other sign. The initial-state part is from the Kohn–Sham core level in the ground state, and the screening part is the rest, which is negative where the electrons screen the hole better than at the reference. The final state is the one that an SCF with a closed shell reached, and there are no satellites, widths or intensities. Few atoms lie beside a dilute defect, so a shift doesn't show that its peak could be seen. A small v is a vacancy.", "lab_check": "This method missed its lab check, whose mark was a mean miss of 25%. On 36 shifts of a host's atom with one or two known bonds changed, r²SCAN's mean miss was 0.63 eV, or 56% of the measured shifts' mean size (59% in HSE06 and 52% in PBEsol). Of the 34 that were measured at 0.3 eV or more, it gave 33 the right sign and 1 almost no shift, but it gave the smaller shift of Si–H in silicon the wrong sign. All are lines of O, C, Si, Ge or As, so no metal's line was checked, and none was measured at a lone defect in a bulk crystal. They are of the same bond at a surface, at an interface or in a film, where its strain, screening and charge differ. Our shift was too large in 13 of the 14 where our defect was charged (mostly O–H), and too small in 15 of the 22 where it was neutral. On 6 shifts between two forms of a guest, mostly in heavily doped or implanted samples, r²SCAN's mean miss was 2.55 eV (89%), with every sign right. Most of that miss is from two shifts in SiO₂ between forms of opposite charge, which it made about 2.5 times too large.", "known_error": "In our tests in r²SCAN, a cell about twice as large moved 35 shifts at 16 charged defects by a mean 0.02 eV (1.5% of their mean size) and at most 0.08, and 12 shifts at 6 neutral ones by a mean 0.04 eV (6%) and at most 0.15, at a deep defect in silicon. A cutoff of 600 eV with harder PAW files for the light elements moved 20 shifts by a mean 0.01 eV (0.7%). Like atoms' core levels in the perfect cells differ by up to 0.04 eV, and mostly by under 0.01, so a shift of under 0.1 eV means little. Searching 61 defects again, with three times the random moves, found a lower state at 7 of their 183 stable charges (4%).", "notes": ["H has no core level.", "Re's PAW file holds its 5s shell frozen. It wasn't tested, but in our tests on gas molecules such files made Hf's, Ta's and Pt's 4f shifts 20, 16 and 3% larger than all-electron ΔSCF's in PySCF."], "lines": [{"line": "Re 4f", "atom": "Re2", "which": "the defect's own Re", "neighbours_in_r²SCAN": "6 Se at 2.44 to 2.58 Å and 2 W at 2.97 to 2.99 Å", "Bader_charge_in_r²SCAN_e": 0.54, "against": "the line of Re_W(+1) in the same crystal", "shift_eV": {"r²SCAN": -1.25, "HSE06": -1.3, "PBEsol": -1.18}, "agreement_between_methods": "The three methods agree on the sign. They span 0.12 eV, or 10% of their mean size.", "parts_in_r²SCAN_eV": {"initial_state": -1.32, "screening": 0.07}, "alignment_and_images_included_in_r²SCAN_eV": -0.24, "reference_sites_in_r²SCAN": [{"neighbours": "6 Se at 2.51 Å", "Bader_charge_e": 0.58}]}, {"line": "Se 3d", "atom": "Se10", "which": "the Se whose bonds the defect changes most, or one of several such, which is on or near a site of its own, 2.5 Å from the nearest part of the defect", "neighbours_in_r²SCAN": "2 W at 2.52 to 2.58 Å and 1 Re at 2.58 Å", "Bader_charge_in_r²SCAN_e": -0.47, "against": "the line of Se in the perfect crystal", "shift_eV": {"r²SCAN": -0.11, "HSE06": -0.13, "PBEsol": -0.06}, "agreement_between_methods": "The three methods don't settle the sign, as at least one is within 0.1 eV of zero. They span 0.07 eV.", "parts_in_r²SCAN_eV": {"initial_state": -0.02, "screening": -0.09}, "alignment_and_images_included_in_r²SCAN_eV": -0.02, "reference_sites_in_r²SCAN": [{"neighbours": "3 W at 2.52 Å", "Bader_charge_e": -0.54}]}, {"line": "W 4f", "atom": "W3", "which": "the W whose bonds the defect changes most, or one of several such, which is on or near a site of its own, 1.8 Å from the nearest part of the defect", "neighbours_in_r²SCAN": "1 H at 1.81 Å and 6 Se at 2.52 to 2.58 Å", "Bader_charge_in_r²SCAN_e": 1.17, "against": "the line of W in the perfect crystal", "shift_eV": {"r²SCAN": 0.16, "HSE06": 0.15, "PBEsol": 0.13}, "agreement_between_methods": "The three methods agree on the sign. They span 0.03 eV, or 20% of their mean size.", "parts_in_r²SCAN_eV": {"initial_state": 0.13, "screening": 0.03}, "alignment_and_images_included_in_r²SCAN_eV": -0.02, "reference_sites_in_r²SCAN": [{"neighbours": "6 Se at 2.52 Å", "Bader_charge_e": 1.08}]}], "structure_in_r²SCAN": {"shape": "One H lies between the sites, with 2 W at 1.81 Å. One Re lies 0.35 Å from a 6-fold site of W, with 6 Se at 2.44 to 2.58 Å, 1 H at 2.48 Å and 2 W at 2.97 to 2.99 Å. Those two atoms are 2.48 Å apart.", "largest_force_eV_per_Å": 0.02, "triplet_above_the_closed_shell_at_this_structure_and_k_point_eV": 0.67, "nearest_and_most_shifted_atoms": {"columns": "atom, x, y and z (Å from the defect's middle), Bader charge (e), and initial-state shift (eV; Re 4f, Se 3d and W 4f) from its own site in the perfect crystal, or for one of the defect's own atoms from its reference", "rows": ["H1 0.000 -1.240 -0.001 -0.29 –", "Re2 0.001 1.241 0.001 +0.54 -1.32", "W3 1.606 -2.068 0.001 +1.17 +0.13", "W4 -1.603 -2.080 0.001 +1.17 +0.13", "Se5 0.009 2.914 1.779 -0.45 +0.02", "Se6 0.008 2.915 -1.777 -0.45 +0.02", "Se7 0.002 -3.040 -1.716 -0.48 +0.16", "Se8 0.003 -3.040 1.717 -0.48 +0.16", "Se9 -1.543 -0.059 -1.601 -0.47 -0.02", "Se10 -1.543 -0.059 1.602 -0.47 -0.02", "Se11 1.550 -0.045 -1.600 -0.47 -0.02", "Se12 1.552 -0.046 1.600 -0.47 -0.02", "W13 -1.579 3.755 0.001 +1.08 -0.01", "W14 1.591 3.768 0.001 +1.08 -0.01", "W15 -3.242 0.884 0.001 +1.13 +0.08", "W16 3.253 0.904 0.001 +1.13 +0.08", "Se17 -3.273 -2.923 -1.687 -0.54 +0.06", "Se18 -3.273 -2.923 1.689 -0.54 +0.06"]}, "references": {"Re_W(+1)": "One Re lies on a 6-fold site of W, with 6 Se at 2.51 Å."}, "primitive_cell_Å": ["3.2820 0.0000 0.0000", "-1.6410 2.8423 0.0000", "0.0000 0.0000 12.9600"], "supercell_matrix": [[0, -4, 0], [1, 0, 1], [-5, -3, 0]], "nearest_image_Å": 13.1}, "run_times": ["r²SCAN relaxation in VASP, with core levels and a triplet's single point, 2 runs (120 to 121 atoms): 576 to 708 s each on 16 vCPUs (AMD EPYC).", "r²SCAN relaxation of the perfect cell in VASP, with core levels (120 atoms): 341 s on 16 vCPUs (AMD EPYC).", "r²SCAN single point in VASP, and its Bader charges in critic2, 3 runs (120 to 121 atoms): 173 to 231 s each on 16 vCPUs (AMD EPYC, Intel Xeon).", "r²SCAN single points without a core hole and with each, in VASP, from a semilocal warm-up, 4 runs (120 to 121 atoms): 311 to 988 s each on 16 vCPUs (AMD EPYC, Intel Xeon).", "HSE06 single point without a core hole, in VASP, from a semilocal warm-up, 3 runs (120 to 121 atoms): 906 to 1,504 s each on 16 vCPUs (AMD EPYC, Intel Xeon).", "HSE06 single point with a core hole, in VASP, from a semilocal warm-up, 6 runs (120 to 121 atoms): 812 to 14,326 s each on 16 vCPUs (AMD EPYC, Intel Xeon).", "PBEsol single points without a core hole and with each, in VASP, from a semilocal warm-up, 4 runs (120 to 121 atoms): 219 to 672 s each on 16 vCPUs (AMD EPYC, Intel Xeon).", "PBEsol single point without a core hole, in VASP, from a semilocal warm-up (120 atoms): 109 s on 16 vCPUs (AMD EPYC)."]}